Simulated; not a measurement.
{"material": "MoIr₃ on ZnO(0001)", "family": "contacts to zinc oxide and gallium oxide", "design": {"semiconductor": "ZnO", "face": "(0001)", "contact": "MoIr3"}, "name": "MoIr₃ on ZnO(0001)", "semiconductor": "ZnO", "semiconductor_face": "(0001)", "contact": "MoIr3", "contact_structure": "relaxed from COD 1523680", "contact_space_group": "P6_3/mmc", "spin": "none, so any magnetic order is left out", "terminating_element": null, "segregated_element": null, "method": "Periodic cells of alternating semiconductor and contact, each with two interfaces and its own orientation of the contact, which takes the strain. The learned potential PET-MAD chose each cell's endings and arrangement. Our DFT code then relaxed all but the semiconductor's middle in r²SCAN (PAW, 480 eV). A barrier joins r²SCAN's Fermi level to the bulk's HSE06 band edges through the electrostatic potential in that middle, with spin–orbit coupling in the valence edge. It is the named face's, and the interface energy is the mean of that face's and the opposite one's. The interface energy is against the bulk semiconductor and the strained contact, whose strain energy is the learned potential's, at the chemical potentials given, which are in the middle of any range that is left free, and against the pure element for any added atoms. That with no reservoir has each cell at the potentials that favour it least, of those that the two crystals allow. A relaxation has settled once its forces are under 0.12 eV/Å and the next step promises under 0.03 eV, or once they are under 0.35 eV/Å and two steps have gained under 0.03 eV.", "check_against_measurements": {"summary": "This method failed its comparison with measurements on such contacts. Against published electron barriers of 28 contacts on ZnO and β-Ga₂O₃, it was 0.57 eV off (root mean square), and 0.28 eV too low on average. The difference between two contacts was 0.75 eV off, which is worse than the 0.25 eV of predicting none, as it makes barriers vary with the metal far more than measured ones do. Compounds and interface energies are unchecked. That comparison came before the search was made to favour stoichiometric faces, and a rerun of most of its cases was still worse than predicting none. The calculated gaps of ZnO and β-Ga₂O₃ are only 2.50 and 4.19 eV, against a measured 3.35 (as quoted in Allen's thesis, University of Canterbury, 2008) and 4.88 (as quoted by Mock et al., Physical Review B 96, 245205, 2017), so hole barriers are probably too low. So these values are this method's, and aren't known to be a real contact's.", "properties": {}}, "notes": ["with one cell, the barrier is that of the arrangement found, and another search could give a different one", "on this polar face the barrier is rough, as the potential's slope in the semiconductor's middle is followed in a straight line to the face", "every interface is clean and at 0 K; the search lets the outer 3 to 4 Å of each crystal mix, which for a reactive metal can take up most or all of the contact, as that may be only 11 Å thick", "the search is short and can miss the lowest arrangement, and the barriers have no image lowering or band bending", "the k-mesh is shifted to leave out the zone's centre, so states at a band's very edge aren't sampled; a negative barrier means that the Fermi level lies in the band, and its size is rough", "VASP supplied the band edges' small steps from the k-mesh to the true extrema, and the spin–orbit shift", "in choosing the cells, any more or less O than a stoichiometric face has was priced at whichever end of the semiconductor's range of chemical potentials favours it least", "the search could add or remove outer atoms, so the element that meets the contact needn't be the one that usually ends this face"], "electron_barrier_eV": 0.94, "hole_barrier_eV": 1.55, "hse06_band_gap_eV": 2.5, "interface_energy_J_per_m2": 2.33, "interface_energy_with_no_reservoir_J_per_m2": 2.33, "values_are": "means over the cells", "cells_without_a_result": 0, "barrier_standard_error_eV": 0.27, "barrier_standard_error_is": "from the 0.27 eV by which such a contact's cells usually scatter", "chemical_potentials_against_the_elements_eV": {"Zn": -1.64, "O": -1.64, "Mo": -0.72, "Ir": -0.24}, "cells": [{"contact_face": "(0001)", "contact_strains_percent": [2.0, 2.0], "area_angstrom2": 27.3, "formula": "Ir24Mo8O27Zn27", "electron_barrier_eV": 0.94, "hole_barrier_eV": 1.55, "interface_energy_J_per_m2": 2.33, "rough_electron_barrier_at_the_opposite_face_eV": -0.5, "k_mesh": [6, 6, 1], "largest_force_eV_per_angstrom": 0.093, "relaxation_settled": true, "thickest_mixed_layer_angstrom": 0.0, "contact_atoms": 32, "contact_atoms_over_3.6_angstrom_from_the_semiconductors": 24, "structure_from_the_learned_potential": {"lattice_angstrom": [[0.0, 5.61, 0.0], [-4.858, -2.805, 0.0], [-0.844, -3.267, 41.395]], "species": ["Mo", "Ir", "Ir", "Ir", "Ir", "Ir", "Ir", "Mo", "O", "O", "O", "Zn", "Zn", "Zn", "O", "O", "O", "Zn", "Zn", "Zn", "O", "O", "O", "Zn", "Zn", "Zn", "O", "O", "O", "Zn", "Zn", "Zn", "O", "O", "O", "Zn", "Zn", "Zn", "O", "O", "O", "Zn", "Zn", "Zn", "O", "O", "O", "Zn", "Zn", "Zn", "O", "O", "O", "Zn", "Zn", "Zn", "O", "O", "Zn", "Zn", "Zn", "O", "Mo", "Ir", "Ir", "Ir", "Ir", "Ir", "Ir", "Mo", "Ir", "Mo", "Ir", "Ir", "Mo", "Ir", "Ir", "Ir", "Ir", "Mo", "Ir", "Ir", "Mo", "Ir", "Ir", "Ir"], "cartesian_positions_angstrom": [[-4.036, 0.517, -14.99], [-3.992, 3.262, -15.02], [-1.626, 1.827, -14.971], [-1.579, 4.66, -14.955], [-4.805, -0.876, -12.974], [-2.513, 0.424, -12.846], [-4.821, 2.015, -12.84], [-2.261, 3.179, -12.82], [-1.774, 2.907, -10.808], [-3.11, 0.051, -10.748], [-4.847, 2.672, -10.72], [0.006, 1.866, -10.312], [-3.237, 1.848, -10.019], [-1.605, 4.687, -9.997], [-0.005, 1.876, -8.314], [-3.233, 1.869, -8.084], [-1.618, 4.672, -8.068], [-4.853, -2.758, -7.509], [-3.28, -0.022, -7.504], [-1.582, 2.78, -7.496], [-3.249, -0.003, -5.544], [0.0, 0.013, -5.547], [-1.611, 2.801, -5.538], [-0.0, 1.87, -4.883], [-1.619, 4.677, -4.907], [-3.241, 1.87, -4.905], [0.0, 1.87, -2.929], [-1.619, 4.675, -2.929], [-3.239, 1.87, -2.929], [-3.239, 0.0, -2.296], [0.0, 0.0, -2.296], [-1.619, 2.805, -2.296], [-3.239, 0.0, -0.316], [0.0, 0.0, -0.316], [-1.619, 2.805, -0.316], [0.0, 1.87, 0.316], [-1.619, 4.675, 0.316], [-3.239, 1.87, 0.316], [0.0, 1.87, 2.296], [-1.619, 4.675, 2.296], [-3.239, 1.87, 2.296], [-3.239, 0.0, 2.929], [0.0, 0.0, 2.929], [-1.619, 2.805, 2.929], [-3.24, -0.0, 4.923], [-0.001, 0.0, 4.947], [-1.62, 2.805, 4.917], [-0.004, 1.887, 5.51], [-1.635, 4.662, 5.51], [-3.223, 1.862, 5.509], [-1.625, 4.662, 7.525], [-0.01, 1.879, 7.523], [-3.227, 1.873, 7.524], [-4.86, -2.806, 7.861], [-3.241, -0.0, 8.16], [-1.621, 2.804, 8.207], [-3.242, 0.001, 10.083], [-1.622, 2.803, 10.146], [-1.744, -0.981, 10.976], [-3.144, 1.79, 10.977], [-4.838, -0.808, 10.98], [-0.005, -0.001, 11.036], [-0.012, 0.004, 13.224], [-2.507, -1.389, 13.371], [-4.826, 0.048, 13.374], [-2.417, 1.335, 13.373], [-3.265, 2.781, 15.467], [-0.837, 4.23, 15.469], [-0.796, 1.405, 15.469], [-3.252, 0.001, 15.466], [-2.434, 1.403, 17.663], [-0.012, 0.001, 17.669], [-2.445, -1.407, 17.663], [-0.019, 2.814, 17.664], [-3.252, 0.0, 19.84], [-0.822, 1.406, 19.844], [-0.826, 4.209, 19.845], [-3.254, 2.806, 19.844], [-2.444, 1.405, 22.024], [-0.016, 0.004, 22.028], [-2.441, -1.401, 22.031], [-0.013, 2.811, 22.028], [-3.244, 0.007, 24.2], [-0.834, 1.41, 24.199], [-0.827, 4.217, 24.212], [-3.256, 2.8, 24.207]]}, "structure_relaxed_in_r2scan": {"lattice_angstrom": [[0.0, 5.61, 0.0], [-4.858, -2.805, 0.0], [-0.822, -3.256, 41.269]], "species": ["Mo", "Ir", "Ir", "Ir", "Ir", "Ir", "Ir", "Mo", "O", "O", "O", "Zn", "Zn", "Zn", "O", "O", "O", "Zn", "Zn", "Zn", "O", "O", "O", "Zn", "Zn", "Zn", "O", "O", "O", "Zn", "Zn", "Zn", "O", "O", "O", "Zn", "Zn", "Zn", "O", "O", "O", "Zn", "Zn", "Zn", "O", "O", "O", "Zn", "Zn", "Zn", "O", "O", "O", "Zn", "Zn", "Zn", "O", "O", "Zn", "Zn", "Zn", "O", "Mo", "Ir", "Ir", "Ir", "Ir", "Ir", "Ir", "Mo", "Ir", "Mo", "Ir", "Ir", "Mo", "Ir", "Ir", "Ir", "Ir", "Mo", "Ir", "Ir", "Mo", "Ir", "Ir", "Ir"], "cartesian_positions_angstrom": [[-4.059, 0.495, -14.948], [-4.016, 3.24, -15.001], [-1.65, 1.829, -14.961], [-1.612, 4.635, -14.929], [-4.813, -0.928, -12.979], [-2.525, 0.401, -12.842], [-4.857, 1.987, -12.836], [-2.274, 3.184, -12.812], [-1.781, 2.933, -10.82], [-3.074, 0.093, -10.74], [-4.828, 2.67, -10.73], [0.048, 1.888, -10.352], [-3.218, 1.876, -10.003], [-1.586, 4.706, -10.0], [0.008, 1.887, -8.333], [-3.219, 1.884, -8.066], [-1.606, 4.681, -8.063], [-4.844, -2.742, -7.514], [-3.269, -0.014, -7.511], [-1.561, 2.791, -7.498], [-3.244, -0.0, -5.547], [0.006, 0.019, -5.548], [-1.602, 2.805, -5.537], [0.008, 1.875, -4.878], [-1.613, 4.683, -4.906], [-3.235, 1.875, -4.905], [0.0, 1.87, -2.929], [-1.619, 4.675, -2.929], [-3.239, 1.87, -2.929], [-3.239, 0.0, -2.296], [0.0, 0.0, -2.296], [-1.619, 2.805, -2.296], [-3.239, 0.0, -0.316], [0.0, 0.0, -0.316], [-1.619, 2.805, -0.316], [0.0, 1.87, 0.316], [-1.619, 4.675, 0.316], [-3.239, 1.87, 0.316], [0.0, 1.87, 2.296], [-1.619, 4.675, 2.296], [-3.239, 1.87, 2.296], [-3.239, 0.0, 2.929], [0.0, 0.0, 2.929], [-1.619, 2.805, 2.929], [-3.238, 0.004, 4.913], [0.002, 0.004, 4.903], [-1.618, 2.808, 4.909], [-0.001, 1.869, 5.557], [-1.613, 4.679, 5.556], [-3.24, 1.878, 5.557], [-1.599, 4.685, 7.536], [-0.003, 1.861, 7.538], [-3.244, 1.892, 7.537], [-4.855, -2.798, 8.219], [-3.235, 0.008, 8.145], [-1.615, 2.813, 8.183], [-3.232, 0.014, 10.1], [-1.611, 2.821, 10.152], [-1.654, -0.922, 10.867], [-3.209, 1.853, 10.87], [-4.832, -0.888, 10.869], [0.006, 0.012, 10.245], [-0.03, -0.026, 13.302], [-2.451, -1.387, 13.33], [-4.846, -0.002, 13.335], [-2.458, 1.37, 13.332], [-3.255, 2.788, 15.465], [-0.836, 4.201, 15.465], [-0.821, 1.398, 15.466], [-3.256, -0.013, 15.391], [-2.438, 1.395, 17.63], [-0.017, -0.011, 17.611], [-2.447, -1.42, 17.626], [-0.025, 2.802, 17.624], [-3.257, -0.009, 19.783], [-0.822, 1.4, 19.797], [-0.829, 4.199, 19.794], [-3.252, 2.798, 19.796], [-2.44, 1.394, 21.954], [-0.016, -0.011, 21.955], [-2.443, -1.42, 21.964], [-0.024, 2.794, 21.967], [-3.24, -0.005, 24.119], [-0.84, 1.4, 24.127], [-0.828, 4.203, 24.134], [-3.252, 2.783, 24.128]]}}], "run_times": ["structure search with the learned potential PET-MAD (86 atoms): 384 s on 16 vCPUs (AMD EPYC).", "r²SCAN relaxation in our DFT code (86 atoms): 188 s on 16 vCPUs (AMD EPYC).", "r²SCAN single point in our DFT code (86 atoms): 443 s on 16 vCPUs (AMD EPYC)."]}